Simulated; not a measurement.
{"formula": "LaScPt2Al", "space_group": "I-4m2", "property": "relaxed structure and formation energy", "method": {"name": "r²SCAN", "program": "our DFT code", "known_error": "On alloys and other crystals with few anions or none in our tests, it missed measured formation enthalpies by 0.05 eV per atom and volumes by 1.5% on average. Its competing phases and elements may have used any of our builds. Put on one zero, their energies agreed within 0.13 meV per atom in nine of ten, but about one magnetic run in fifty ended in another state."}, "notes": ["A learned potential took the relaxation's first steps, and DFT finished it. No distortion of lower symmetry was looked for, except any that an order of spins or orbitals brings, so the crystal may be unstable against one.", "The values with spin–orbit coupling rest on a further run, with no atom moved. All the others leave it out. In our tests on six compounds, our DFT code and VASP differed by 0.01 eV per atom on average in the coupling's effect on the formation energy.", "The hull is built from a list of measured and predicted phases of these elements, in the same method. Most of those were relaxed by a learned potential and then loosely by DFT, which in a few left the potential's cell as it was.", "In our tests the cohesive energies of 22 transition metals missed by 0.4 eV per atom on average, and a compound carries its elements' errors in proportion.", "The states at the Fermi level are averaged over about 0.1 eV.", "The formation energy is relative to double hcp La, hcp Sc (ferromagnetic in r²SCAN, unlike the real metal; the moments lower that metal by about 40 meV per Sc atom), fcc Pt and fcc Al.", "Our list of phases has no other structure of this formula, so none was compared."], "structure": {"cell": {"a": 4.211, "c": 11.931}, "sites": [["La", "2a", 0, 0, 0], ["Sc", "2c", 0, 0.5, 0.25], ["Pt", "4e", 0, 0, 0.3848], ["Al", "2d", 0, 0.5, 0.75]], "relaxed_in": "r²SCAN", "before_relaxation": {"source": "a calculated one from the Alexandria database", "space_group": "I-4m2", "cell": {"a": 4.21, "c": 12.042}, "sites": [["La", "2a", 0, 0, 0], ["Sc", "2c", 0, 0.5, 0.25], ["Pt", "4e", 0, 0, 0.3854], ["Al", "2d", 0, 0.5, 0.75]]}}, "values": {"formation_energy_eV_per_atom": -1.184, "energy_above_hull_meV_per_atom": 65, "cohesive_energy_eV_per_atom": 5.77, "band_gap_eV": 0.0, "states_at_fermi_level_per_eV_per_atom": 0.83, "unenhanced_sommerfeld_coefficient_mJ_per_K2_per_mol_of_atoms": 1.96, "density_g_per_cm3": 9.43, "volume_Å3_per_atom": 21.16, "magnetic_order": "none", "formation_energy_with_spin_orbit_eV_per_atom": -1.173, "band_gap_with_spin_orbit_eV": 0.0, "states_at_fermi_level_with_spin_orbit_per_eV_per_atom": 0.76, "dimensions_of_bonding": 3, "is_polar": false, "nearest_neighbours_Å": {"Pt–Al": 2.65, "Sc–Pt": 2.65, "La–Pt": 3.28}, "neighbours": {"La": "8 Pt at 3.28 Å, 4 Sc at 3.65 Å and 4 Al at 3.65 Å", "Sc": "4 Pt at 2.65 Å, 4 Al at 2.98 Å and 4 La at 3.65 Å [distorted cuboctahedron]", "Pt": "2 Sc at 2.65 Å, 2 Al at 2.65 Å, 1 Pt at 2.75 Å and 4 La at 3.28 Å", "Al": "4 Pt at 2.65 Å, 4 Sc at 2.98 Å and 4 La at 3.65 Å [distorted cuboctahedron]"}, "lowest_mixture_of_other_formulas": [{"formula": "ScPtAl", "space_group": "Pnma", "share_of_atoms": 0.6, "formation_energy_eV_per_atom": -1.232, "structure_is_by_analogy": true}, {"formula": "LaPt", "space_group": "Cmcm", "share_of_atoms": 0.4, "formation_energy_eV_per_atom": -1.273, "structure_is_from": "the Materials Project"}], "energy_above_that_mixture_meV_per_atom": 65}, "notes_on_the_results": {"notes": ["No lower state came from starting with parallel or opposed spins."]}, "run_times": {"relaxation_and_ground_state": ["The learned potential PET-MAD, first guess at the structure, which DFT may not use (5 atoms): 11 s on 4 vCPUs (AMD EPYC).", "Our DFT code, r²SCAN single point, 13 runs: from 8 s (5 atoms, 288 k-points, light settings) to 27 s (10 atoms, 144 k-points, spin-polarised, light settings) on 4 vCPUs (AMD EPYC), summing to 3.0 min.", "Our DFT code, r²SCAN single point, 2 runs (10 atoms, 144 k-points, spin-polarised, light settings): 10 to 12 s each on 16 vCPUs (AMD EPYC).", "Our DFT code, r²SCAN relaxation (5 atoms, 400 k-points, 5 steps): 16 s on 4 vCPUs (AMD EPYC).", "Our DFT code, r²SCAN single point with band energies (5 atoms, 400 k-points, bands at 184 k-points): 22 s on 4 vCPUs (Intel Xeon).", "Our DFT code, r²SCAN single point with density of states (5 atoms, 243 k-points, 1,944-point k-mesh for the density of states): 14 s on 4 vCPUs (AMD EPYC).", "Our DFT code, r²SCAN+SOC single point with density of states (5 atoms, 243 k-points, 1,944-point k-mesh for the density of states): 16 s on 16 vCPUs (AMD EPYC).", "Together these used 26 vCPU-minutes."]}}